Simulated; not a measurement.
{"material": "amorphous SiO₂/largely crystalline HfO₂ with an oxide layer of 75% Ca and 25% Sr", "family": "dipole layers between amorphous silica and largely crystalline hafnia", "design": {"dopant": "Sr", "codopant": "Ca", "share": 75}, "added_cations_1e14_per_cm2": {"Ca": 5.44, "Sr": 1.81}, "method": "Learned potentials made this structure. NEP89 quenched the two films, and PET-MAD relaxed them, and then, with every mass set to 25 u, melted the middle of the stack at 5000 K, held it at 3200 K for 4.5 ps, cooled it to 1400 K in 9 ps and then to 100 K, and relaxed it. r²SCAN at 500 eV (PAW, Γ point, dipole correction) then relaxed it for up to 12 steps, towards 0.12 eV/Å. Atoms tagged 0 stayed where the potentials put them, and those tagged 2 moved as one body. The undoped stacks' and crystalline oxides' values were calculated beforehand in the DFT code, with the same PAW files. A threshold shift is the vacuum step of a blank, which is the same stack with a layer of HfO₂, less this stack's.", "check_against_measurements": "This method missed its check: for six elements, differences between mean shifts were 0.32 V off, where 0.25 was allowed and predicting no change gives 0.44. That supports a large change's direction, and not its size. The other quantities are unchecked. No measured shift was compared for Ca. Measured with Sr alone, in other stacks: the most negative of five caps of unknown dose (Kirsch et al., Applied Physics Letters, 2008), whose shifts were 0.25 to 0.6 V in size (Sivasubramani et al., VLSI Symposium 2007).", "limits": "There is no silicon channel, gate metal or fixed charge, and the layer was put at the interface by hand. The potentials have no explicit long-range electrostatics. PET-MAD's energies favour large dipoles more than r²SCAN's do, so it probably exaggerates differences between layers. The slab's free faces can set its gap. The melt's height is fixed by an assumed volume for each oxide, which the added thickness mostly repeats.", "note": "This is one small glass. Its step scatters from glass to glass by 0.6 to 1.2 V, depending on the layer, so only the mean of many is a prediction. A state's shares are as the DFT code divides it among the atoms, and another division would give other shares.", "zero_of_the_shifts": "The blank only adds HfO₂ to HfO₂, which should shift nothing, yet its vacuum step lies 0.26 ± 0.05 V from that of the stack with no layer, for an unknown cause. So the zero of these shifts is unsure by about that much, and those from the blank were mostly more negative than the measured ones.", "threshold_shift_of_all_cells_V": {"mean": -0.994, "standard_error": 0.088, "cells": 128, "mean_from_the_stack_with_no_layer": -0.729}, "r2SCAN": {"vacuum_step_hafnia_less_silica_eV": 2.228, "slab_gap_eV": 2.429, "highest_filled_state_shares": {"O": 0.95, "Si": 0.0, "Hf": 0.05, "Sr": 0.0, "Ca": 0.01}, "lowest_empty_state_shares": {"O": 0.68, "Si": 0.31, "Hf": 0.0, "Sr": 0.0, "Ca": 0.01}, "threshold_shift_V": -2.682, "largest_force_left_eV_per_angstrom": 0.094, "dopants": {"Ca": {"effective_coordination_number": 4.3, "oxygen_bond_angstrom": 2.291, "share_of_its_oxygens_on_Si": 0.43, "share_of_its_oxygens_on_Hf": 0.7}, "Sr": {"effective_coordination_number": 4.68, "oxygen_bond_angstrom": 2.454, "share_of_its_oxygens_on_Si": 0.67, "share_of_its_oxygens_on_Hf": 0.44}}, "Si_O_Si_bridges": 42, "oxygens_on_one_Si": 11, "O_O_bonds": 0}, "structure_from_the_learned_potentials": {"cell_angstrom": [10.5, 10.5, 29.0], "elements": "O O Si Si Si O O O Si O O Si O O Si O Si O Si Si O O O O O Si O Si O O O O Si O Si Si O O Si O O O O Si O O O O O O Si O O Si O O O O O O Si O Si O Si Si O O O Si Si O O O O O O O Hf O O Hf O Hf O Hf Hf O Hf O Hf Hf O O Hf O O O Hf O O O O O O Hf O O Hf O O Hf O O Hf O Hf O Hf O Hf Hf Hf O Hf O Hf O O O Hf O O O O O O O O O Hf O O Hf Sr O Ca O Ca O O Ca O O Sr Ca Ca O O Ca", "tags": "1110001110011001101110100001111000000010001001111010111100111110101110002211112111212211122112112221222112211121111121111221221112121211221111121111111111111111", "positions_angstrom": [[6.585, 9.103, 10.452], [10.144, 1.159, 10.184], [9.926, 5.663, 10.081], [5.177, 0.056, 6.916], [10.236, 8.836, 7.302], [8.065, 0.122, 8.615], [8.906, 5.231, 16.423], [1.773, 10.064, 10.388], [5.158, 2.026, 11.219], [1.141, 4.42, 7.696], [4.697, 5.555, 5.736], [0.493, 1.976, 13.758], [5.108, 2.13, 12.794], [2.021, 5.082, 5.331], [1.091, 3.98, 6.129], [2.52, 7.603, 10.877], [5.558, 8.449, 11.577], [6.965, 6.523, 6.879], [0.128, 10.084, 10.177], [4.592, 4.117, 9.22], [0.884, 6.087, 9.399], [5.476, 10.496, 8.479], [8.626, 6.476, 9.383], [4.266, 1.364, 6.517], [8.49, 2.088, 6.887], [3.159, 6.142, 5.861], [2.283, 10.496, 5.546], [6.686, 10.482, 9.552], [9.841, 3.978, 10.158], [1.644, 2.778, 10.019], [3.392, 5.303, 9.648], [9.384, 10.019, 6.506], [2.674, 8.983, 6.059], [4.204, 9.258, 6.637], [2.622, 1.268, 6.53], [8.585, 3.684, 6.543], [8.774, 4.814, 7.723], [2.877, 6.382, 7.449], [2.79, 1.904, 9.312], [6.706, 0.15, 6.31], [2.934, 7.616, 5.178], [1.292, 8.655, 6.891], [10.393, 0.474, 13.554], [8.154, 0.487, 7.037], [1.854, 2.555, 5.951], [10.049, 9.358, 11.539], [3.632, 3.061, 8.497], [4.615, 1.406, 16.928], [5.272, 3.587, 10.562], [9.471, 7.399, 7.109], [7.983, 5.261, 15.084], [7.084, 4.106, 5.952], [10.022, 6.228, 11.54], [0.16, 2.651, 10.639], [6.456, 1.213, 10.596], [6.317, 8.214, 12.966], [10.009, 3.853, 5.696], [5.543, 4.683, 8.099], [4.212, 9.401, 11.657], [1.876, 9.325, 12.865], [0.249, 9.482, 13.067], [5.018, 6.95, 11.053], [2.621, 9.13, 11.435], [2.164, 1.002, 8.089], [3.5, 6.338, 11.114], [2.068, 5.464, 8.512], [1.963, 2.092, 14.364], [3.825, 1.4, 10.452], [7.12, 3.934, 14.742], [8.352, 6.4, 7.742], [6.032, 5.204, 6.626], [10.206, 9.215, 8.883], [9.302, 3.347, 22.178], [1.796, 10.207, 21.559], [6.724, 1.999, 21.345], [4.89, 3.516, 19.11], [6.102, 10.335, 14.914], [1.474, 5.656, 15.487], [3.238, 8.608, 22.008], [2.225, 10.457, 18.379], [7.686, 4.45, 20.274], [8.697, 8.598, 18.524], [9.88, 8.691, 23.822], [5.845, 3.755, 20.884], [1.826, 1.612, 23.484], [3.007, 1.571, 21.821], [6.162, 0.038, 17.186], [4.967, 5.766, 20.878], [5.87, 8.294, 15.207], [4.055, 3.389, 21.974], [8.613, 1.428, 21.973], [0.546, 0.095, 19.778], [0.11, 8.644, 19.767], [6.737, 4.764, 22.718], [5.896, 10.473, 20.814], [10.063, 3.373, 18.163], [9.692, 7.041, 21.937], [7.139, 7.754, 23.749], [5.864, 6.628, 22.797], [4.57, 6.781, 17.975], [9.807, 10.182, 21.683], [1.431, 3.563, 21.684], [1.907, 8.659, 23.638], [4.363, 1.182, 20.157], [4.199, 7.189, 14.831], [0.553, 6.934, 23.398], [1.65, 6.823, 21.699], [9.636, 1.674, 20.147], [5.825, 7.32, 19.715], [2.281, 5.186, 19.901], [1.819, 5.038, 23.707], [3.619, 2.054, 18.532], [4.095, 4.583, 15.967], [7.77, 1.145, 16.586], [8.478, 1.848, 18.314], [7.515, 3.537, 17.932], [8.646, 5.251, 21.939], [1.972, 7.42, 17.656], [0.997, 3.616, 19.642], [6.825, 6.452, 15.221], [1.096, 6.906, 19.578], [2.95, 5.184, 21.998], [0.438, 3.396, 23.378], [9.865, 6.931, 18.144], [8.309, 8.55, 22.344], [9.822, 1.431, 23.666], [3.378, 8.859, 18.195], [10.176, 5.25, 20.063], [7.59, 8.921, 20.111], [7.306, 10.344, 22.342], [3.237, 6.278, 16.316], [9.843, 5.222, 23.719], [9.615, 10.415, 18.227], [5.323, 8.399, 21.56], [7.321, 6.862, 21.35], [2.934, 8.116, 20.054], [3.868, 6.774, 23.059], [4.234, 0.032, 22.246], [2.18, 3.32, 17.985], [6.888, 0.779, 18.993], [8.724, 5.081, 18.53], [1.9, 1.804, 20.048], [9.033, 5.79, 13.978], [0.614, 10.281, 23.272], [0.771, 5.105, 13.215], [0.358, 2.713, 12.246], [0.845, 3.564, 16.262], [3.128, 5.385, 12.286], [7.764, 1.794, 14.553], [10.112, 8.385, 13.997], [7.286, 6.563, 18.578], [8.561, 7.459, 12.603], [5.23, 9.287, 19.048], [9.93, 2.773, 14.644], [5.055, 4.889, 13.822], [4.087, 1.068, 14.701], [5.747, 4.753, 17.432], [7.307, 8.805, 16.923], [4.51, 9.195, 16.506], [10.291, 7.028, 15.9]]}, "structure_after_r2SCAN": {"cell_angstrom": [10.5, 10.5, 29.0], "elements": "O O Si Si Si O O O Si O O Si O O Si O Si O Si Si O O O O O Si O Si O O O O Si O Si Si O O Si O O O O Si O O O O O O Si O O Si O O O O O O Si O Si O Si Si O O O Si Si O O O O O O O Hf O O Hf O Hf O Hf Hf O Hf O Hf Hf O O Hf O O O Hf O O O O O O Hf O O Hf O O Hf O O Hf O Hf O Hf O Hf Hf Hf O Hf O Hf O O O Hf O O O O O O O O O Hf O O Hf Sr O Ca O Ca O O Ca O O Sr Ca Ca O O Ca", "tags": "1110001110011001101110100001111000000010001001111010111100111110101110002211112111212211122112112221222112211121111121111221221112121211221111121111111111111111", "positions_angstrom": [[6.587, 9.112, 10.394], [10.104, 1.173, 10.118], [9.911, 5.697, 10.097], [5.177, 0.056, 6.916], [10.236, 8.836, 7.302], [8.065, 0.122, 8.615], [8.779, 5.267, 16.374], [1.755, 10.11, 10.354], [5.149, 2.043, 11.214], [1.141, 4.42, 7.696], [4.697, 5.555, 5.736], [0.308, 1.96, 13.752], [5.08, 2.138, 12.781], [2.021, 5.082, 5.331], [1.091, 3.98, 6.129], [2.53, 7.622, 10.776], [5.543, 8.509, 11.526], [6.965, 6.523, 6.879], [0.105, 10.107, 10.172], [4.568, 4.125, 9.213], [0.878, 6.09, 9.384], [5.476, 10.496, 8.479], [8.609, 6.488, 9.362], [4.266, 1.364, 6.517], [8.49, 2.088, 6.887], [3.159, 6.142, 5.861], [2.283, 10.496, 5.546], [6.689, 10.5, 9.553], [9.823, 4.012, 10.116], [1.6, 2.769, 10.056], [3.403, 5.33, 9.619], [9.384, 10.019, 6.506], [2.674, 8.983, 6.059], [4.204, 9.258, 6.637], [2.622, 1.268, 6.53], [8.585, 3.684, 6.543], [8.774, 4.814, 7.723], [2.877, 6.382, 7.449], [2.752, 1.923, 9.33], [6.706, 0.15, 6.31], [2.934, 7.616, 5.178], [1.292, 8.655, 6.891], [10.425, 0.403, 13.518], [8.154, 0.487, 7.037], [1.854, 2.555, 5.951], [10.034, 9.358, 11.497], [3.572, 3.098, 8.491], [4.212, 1.389, 16.894], [5.268, 3.591, 10.532], [9.471, 7.399, 7.109], [7.942, 5.276, 14.985], [7.084, 4.106, 5.952], [9.989, 6.286, 11.538], [0.083, 2.663, 10.636], [6.452, 1.239, 10.574], [6.27, 8.365, 12.919], [10.009, 3.853, 5.696], [5.543, 4.683, 8.099], [4.188, 9.448, 11.542], [1.859, 9.251, 12.804], [0.224, 9.417, 13.022], [5.035, 6.996, 11.008], [2.604, 9.139, 11.371], [2.164, 1.002, 8.089], [3.524, 6.386, 11.076], [2.068, 5.464, 8.512], [1.786, 2.234, 14.279], [3.823, 1.425, 10.424], [7.001, 4.012, 14.65], [8.352, 6.4, 7.742], [6.032, 5.204, 6.626], [10.206, 9.215, 8.883], [8.887, 3.412, 22.123], [1.381, 10.273, 21.504], [6.287, 2.057, 21.326], [4.467, 3.496, 19.126], [5.78, 10.382, 14.858], [1.336, 5.69, 15.429], [2.823, 8.673, 21.953], [1.826, 10.518, 18.305], [7.265, 4.497, 20.181], [8.354, 8.63, 18.502], [9.465, 8.757, 23.768], [5.44, 3.816, 20.895], [1.412, 1.678, 23.429], [2.592, 1.637, 21.766], [5.775, 0.071, 17.201], [4.573, 5.84, 20.817], [5.719, 8.379, 15.158], [3.641, 3.455, 21.919], [8.198, 1.494, 21.918], [0.126, 0.166, 19.745], [-0.296, 8.706, 19.717], [6.322, 4.829, 22.664], [5.469, 10.552, 20.785], [9.666, 3.415, 18.16], [9.278, 7.107, 21.882], [6.724, 7.82, 23.694], [5.449, 6.693, 22.742], [4.232, 6.844, 17.967], [9.392, 10.248, 21.628], [1.016, 3.629, 21.63], [1.492, 8.725, 23.583], [3.908, 1.194, 20.096], [4.14, 7.146, 14.739], [0.138, 6.999, 23.343], [1.235, 6.889, 21.644], [9.214, 1.728, 20.1], [5.468, 7.411, 19.689], [1.89, 5.265, 19.827], [1.404, 5.104, 23.652], [3.176, 2.07, 18.474], [3.946, 4.674, 15.964], [7.358, 1.181, 16.57], [8.063, 1.925, 18.277], [7.177, 3.631, 17.772], [8.231, 5.317, 21.884], [1.639, 7.494, 17.518], [0.612, 3.69, 19.594], [6.971, 6.64, 14.857], [0.728, 6.976, 19.535], [2.535, 5.25, 21.944], [0.023, 3.461, 23.324], [9.544, 6.98, 18.098], [7.894, 8.616, 22.289], [9.407, 1.496, 23.611], [2.994, 8.938, 18.124], [9.782, 5.321, 20.028], [7.186, 8.982, 20.036], [6.891, 10.41, 22.287], [3.072, 6.364, 16.254], [9.428, 5.287, 23.664], [9.2, 10.471, 18.192], [4.908, 8.465, 21.506], [6.908, 6.927, 21.294], [2.525, 8.196, 19.973], [3.453, 6.84, 23.004], [3.819, 0.097, 22.191], [1.777, 3.377, 17.907], [6.47, 0.877, 18.968], [8.366, 5.151, 18.484], [1.479, 1.867, 19.981], [9.112, 5.567, 13.912], [0.199, 10.346, 23.217], [0.843, 5.111, 13.177], [0.15, 2.709, 12.236], [0.353, 3.715, 16.245], [3.143, 5.404, 12.215], [7.423, 1.825, 14.541], [10.089, 8.319, 13.951], [6.948, 6.648, 18.524], [8.418, 7.302, 12.806], [4.85, 9.362, 18.973], [9.661, 2.59, 14.653], [4.952, 4.913, 13.866], [3.788, 1.067, 14.698], [5.357, 4.793, 17.632], [6.954, 8.848, 16.861], [4.175, 9.173, 16.415], [10.239, 7.11, 15.954]]}, "run_times": ["melt and quench of 2 cells with the learned potential PET-MAD, 64 runs (160 atoms): 1,913 to 5,039 s each on 4 vCPUs (AMD EPYC, Intel Xeon).", "r²SCAN relaxation, 128 runs (160 atoms): 140 to 830 s each on 16 vCPUs (AMD EPYC, Intel Xeon).", "HSE06 single point, 4 runs (160 atoms): 437 to 638 s each on 16 vCPUs (AMD EPYC)."]}